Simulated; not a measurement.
{"formula": "Na6MnF8", "space_group": "Fm-3m", "property": "magnetic ordering temperature, exchange couplings and magnons", "method": {"name": "r²SCAN+U (U = 1.7 eV on Mn) fit to collinear orders' energies, with a classical Monte Carlo", "program": "The DFT code and UppASD 6.0.2", "known_error": "On oxides and fluorides with a U it was mostly too low, and came within a quarter of the measured ordering temperature for 7 of 9 in our first test but only 1 of 11 in a second, where it gave 0.1 to 2 times the measured one, and it was far too high for a ferromagnetic iodide."}, "notes": ["These values belong to the calculated collinear order, which may well not be the real one, and another order would have others.", "The couplings are from the energies of collinear orders, with the relaxed crystal held. 4 runs were made, in cells of up to 30 atoms. The k-meshes have 36 points.", "The model leaves out anisotropy, which can hold a collinear order against a small gain.", "The Curie–Weiss temperature is much rougher than an ordering temperature, and can have the wrong sign where couplings compete.", "A coupling's neighbours are the number of such pairs that an atom of its first site has, on average.", "With the same couplings, quantum spins S would have mean-field and Curie–Weiss temperatures (S + 1)/S times as large as these classical ones.", "With a U the couplings and magnons may still be too strong. Classical spins order too low, which can hide that in the temperature.", "The remaining notes are on the crystal's structure and ground state.", "In our tests on five chlorides and bromides, the gap in r²SCAN with a U was up to 1.5 eV too narrow. We have tested no fluoride, whose gap may be several eV too narrow.", "r²SCAN+U can choose the wrong magnetic order, or give one to a crystal that really has none."], "caution": "Some of these results are doubtful; see the notes after them.", "values": {"curie_temperature_K": null, "mean_field_temperature_K": null, "curie_weiss_temperature_K": -1.1, "model_keeps_the_order": false, "magnon_bandwidth_meV": null, "mean_spins_with_what_they_induce_μB": {"Mn": 5.0}, "chief_couplings": [{"pair": "Mn–Mn", "distance_Å": 6.53, "neighbours": 12, "J_meV": -0.02}, {"pair": "Mn–Mn", "distance_Å": 9.23, "neighbours": 6, "J_meV": 0.0}]}, "structure": {"cell": {"a": 9.233}, "sites": [["Na", "24d", 0, 0.25, 0.25], ["Mn", "4a", 0, 0, 0], ["F", "8c", 0.25, 0.25, 0.25], ["F", "24e", 0.2281, 0, 0]], "relaxed_in": "r²SCAN+U (U = 1.7 eV on Mn)", "starting_structure": "a calculated one, made by putting other elements into a structure from the Materials Project or the Crystallography Open Database and relaxing it with the learned potential PET-OMat"}, "ground_state": {"method": "r²SCAN+U", "program": "dft", "energy_above_hull_meV_per_atom": 11, "magnetic_order": "ferromagnetic", "kind_of_order_is_decided_in_this_method": false}, "notes_on_the_results": {"notes": ["They are fitted to E = −Σ J e·e over pairs of unit vectors, so a positive J favours parallel spins. There are 2 couplings, out to 9.2 Å, which take in those of longer bonds. They have as many terms as there are energies, so nothing tests the fit. One of the orders lies 0.18 meV per spin below the calculated order.", "All of one atom's couplings add up to: Mn −0.28 meV.", "Cooled in UppASD, the model ends in another collinear order, 0.18 meV per spin below this order. In that state the Mn–Mn pairs at 6.53 Å that are parallel in this order have a mean cosine of −0.33, and the Mn–Mn pairs at 9.23 Å that are parallel in this order have a mean cosine of +0.33.", "In a classical Monte Carlo (UppASD) the cooled state orders at 0.12 K, against 0.35 K in mean field. Since that state isn't the collinear order that was calculated, neither of its temperatures is given as a value.", "The remaining notes are on the crystal's structure and ground state.", "The magnetic order is undecided, since the lowest states are too close to rank with confidence.", "The gap depends on the order: in r²SCAN+U and on the same k-points, another state, with opposed spins and no net moment, has a gap that is 0.12 eV wider."]}, "run_times": {"this_property": ["r²SCAN+U single point, 4 runs (30 atoms, 36 k-points, spin-polarised): 22 to 33 s each on 4 vCPUs (Intel Xeon), summing to 1.8 min.", "UppASD, classical Heisenberg Monte Carlo temperature scan with the model's ground state (1 spin and 9 couplings per cell, supercells of some thousands of spins): 27 s on 16 vCPUs (AMD EPYC).", "Together these used 14 vCPU-minutes."]}}